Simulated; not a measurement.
{"formula": "NaLi2TaO4", "space_group": "I-42m", "property": "effective masses", "method": {"name": "r²SCAN without spin–orbit coupling or phonons, as the bare bands' conductivity masses, averaged over each edge's carriers at 300 K", "program": "The DFT code and BoltzTraP2 26.3.1", "known_error": "We have no test on bands as narrow as its holes', whose masses depend strongly on the functional, and whose real carriers often hop as small polarons, while in our tests the electrons' masses of 12 semiconductors were 8% off HSE06's."}, "notes": ["A carrier's mass is the harmonic mean over directions.", "The distance to the next band is the least at one k-point, among the states within 0.1 eV of the edge.", "Spin–orbit coupling on its heavy atoms can change the masses markedly.", "Coordinates of k are in the reciprocal axes of the conventional cell.", "The remaining notes are on the crystal's structure and ground state.", "In a wide-gap oxide of Ti, V, Nb, Ta, Mo or W, the gap in r²SCAN is typically 0 to 15% below the measured edge of absorption, by our tests."], "values": {"electron_mass_mₑ": 0.81, "electron_masses_by_direction_mₑ": {"in the ab plane": 0.64, "along c": 1.7}, "electron_density_of_states_mass_mₑ": 0.9, "effective_density_of_conduction_states_at_300_K_per_cm3": 2.1e+19, "conduction_bottom_at": "Γ", "distance_to_the_next_conduction_band_eV": 0.99, "hole_mass_mₑ": 4.1, "hole_masses_by_direction_mₑ": {"in the ab plane": 5.0, "along c": 3.0}, "hole_density_of_states_mass_mₑ": 4.3, "effective_density_of_valence_states_at_300_K_per_cm3": 2.2e+20, "valence_top_at": "zone-boundary point k = (0, 0, 1)", "distance_to_the_next_valence_band_eV": 0.03}, "structure": {"cell": {"a": 5.167, "c": 7.121}, "sites": [["Na", "2a", 0, 0, 0], ["Li", "4d", 0, 0.5, 0.25], ["Ta", "2b", 0, 0, 0.5], ["O", "8i", 0.2114, 0.2114, 0.3552]], "relaxed_in": "r²SCAN", "starting_structure": "a calculated one from the Alexandria database"}, "ground_state": {"method": "r²SCAN", "program": "dft", "energy_above_hull_meV_per_atom": 69, "magnetic_order": "none"}, "run_times": {"this_property": ["r²SCAN single point with band energies, 3 runs (8 atoms, 5×5×5 k-mesh): from 9 s (bands at 59 k-points) to 19 s (bands at 284 k-points) on 4 vCPUs (Intel Xeon), summing to 43 s.", "r²SCAN single point with band energies, 2 runs (8 atoms, 5×5×5 k-mesh, bands at 320 k-points): 5 s each on 16 vCPUs (Intel Xeon).", "BoltzTraP2, band interpolation and Boltzmann transport (8 atoms, 7 bands, 425 irreducible k-points): 7 s on 4 vCPUs (AMD EPYC).", "Together these used 6.0 vCPU-minutes."]}}